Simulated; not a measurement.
{"formula": "WTeBr9", "space_group": "P2_1/m", "property": "effective masses", "method": {"name": "r²SCAN+U+rVV10 without spin–orbit coupling or phonons, as the bare bands' conductivity masses, averaged over each edge's carriers at 300 K", "program": "The DFT code and BoltzTraP2 26.3.1", "known_error": "We have no test on magnets or on crystals of molecules or on bands as narrow as its electrons', whose masses depend strongly on the functional and the U, and whose real carriers often hop as small polarons."}, "notes": ["A carrier's mass is the harmonic mean over directions.", "The distance to the next band is the least at one k-point, among the states within 0.1 eV of the edge.", "Spin–orbit coupling on its heavy atoms can change the masses markedly.", "The moments are held in their order, which a real crystal may have lost at 300 K. Another order, even of nearly the same energy, can halve or double a heavy mass.", "These masses can depend strongly on the U, and with the same U two codes differed by a quarter in one of our tests. Real carriers in such a crystal may hop as small polarons, which are left out.", "The remaining notes are on the crystal's structure and ground state.", "The magnetic orders were compared without spin–orbit coupling, which is strong on W, and can change which is lowest.", "r²SCAN+U+rVV10 can choose the wrong magnetic order, or give one to a crystal that really has none."], "caution": "The crystal's structure or ground state is in some doubt; see the notes after the results.", "structure": {"cell": {"a": 6.565, "b": 11.269, "c": 9.857, "beta": 103.03}, "sites": [["W", "2e", 0.1403, 0.25, 0.1404], ["Te", "2e", 0.2621, 0.25, 0.542], ["Br", "2e", 0.502, 0.25, 0.3158], ["Br", "2e", 0.7805, 0.25, 0.0011], ["Br", "2e", 0.9627, 0.25, 0.6641], ["Br", "4f", 0.0326, 0.0956, 0.3055], ["Br", "4f", 0.2566, 0.0918, 0.01], ["Br", "4f", 0.4657, 0.0823, 0.6782]], "relaxed_in": "r²SCAN+U+rVV10 (U = 3 eV on W)", "starting_structure": "a calculated one from the Materials Project"}, "values": {"electron_mass_mₑ": 4.3, "electron_masses_by_direction_mₑ": {"along b": 2.0, "at 19° from the normal to the ab plane": 5.8, "at 19° from a": 34}, "electron_density_of_states_mass_mₑ": 3.9, "effective_density_of_conduction_states_at_300_K_per_cm3": 2e+20, "distance_to_the_next_conduction_band_of_its_spin_eV": 0.0, "hole_mass_mₑ": 2.3, "hole_masses_by_direction_mₑ": {"along b": 1.1, "at 8° from [101]": 2.9, "at 15° from [10−1]": 13}, "hole_density_of_states_mass_mₑ": 2.2, "effective_density_of_valence_states_at_300_K_per_cm3": 8.4e+19, "distance_to_the_next_valence_band_of_its_spin_eV": 0.08}, "ground_state": {"method": "r²SCAN+U+rVV10", "program": "dft", "energy_above_hull_meV_per_atom": 13, "magnetic_order": "antiferromagnetic"}, "notes_on_the_results": {"notes": ["The magnetic cell is twice as large as the crystal's primitive cell. That folds the bands, so the next band can be the same one, brought from another wavevector.", "The remaining notes are on the crystal's structure and ground state.", "The gap in r²SCAN+U+rVV10 may be too narrow, but a U on Mo or W can also open a gap in a crystal that is really a metal."]}, "run_times": {"this_property": ["r²SCAN+U+rVV10 single point with band energies, 8 runs (44 atoms, 30 k-points, spin-polarised): from 57 s (bands at 20 k-points) to 4.7 min (bands at 160 k-points) on 16 vCPUs (AMD EPYC), summing to 28 min.", "BoltzTraP2, band interpolation and Boltzmann transport (44 atoms, 14 bands, 377 irreducible k-points): 4 s on 4 vCPUs (AMD EPYC).", "Together these used 7.6 vCPU-hours."]}}